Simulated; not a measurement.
{"fragment": "Ti(C6H6)", "formula": "TiC6H6", "abbreviations": {"C6H6": "benzene, C6H6"}, "face": "C54-TiSi₂(111)", "about": "Part of a network of reactions for the thermal atomic layer deposition of TiSi2 on itself. The slab was cut from the crystal at rev-vdW-DF2's lattice (a = 4.805, b = 8.267, c = 8.541 Å), and is 6.9 Å thick, with its lowest 42% of atoms held and Si outermost. In rev-vdW-DF2 it had the lowest surface energy of 26 endings of 9 low-index faces that aren't polar, each in its smallest cell, at chemical potentials midway between those of the film's equilibria with its two neighbouring solids. In rev-vdW-DF2's tests of this slab with Cl, CO and an adatom, a finer k-mesh than the energies' moved an energy of adsorption by up to 0.01 eV (1.1%), a wider cell (where the site was the same) by 0.006 eV (0.5%), and more held layers by 0.04 eV (3.5%), where the percentages are of those energies' mean size. The film is taken to be this form of the crystal, though it may grow in another, or be amorphous.", "method": "Plane-wave PAW DFT. rev-vdW-DF2 made the structures and vibrations, from starts that learned potentials proposed, and r²SCAN+rVV10, optB88-vdW and RPBE are single points on those structures. optB88-vdW is close kin to rev-vdW-DF2, so their agreement shows little, and RPBE has no dispersion, so it binds large fragments too weakly. A star marks what is adsorbed. Each fragment is alone in its cell on a clean face, where a film that grows is crowded and rough. Energies are electronic, with no zero-point energy unless they say so. The slab is Ti24Si48, with its lowest 30 atoms held, in a cell of 1.36 nm² by 22.5 Å, with a dipole correction. Its k-mesh is 2×2 shifted for structures and 3×3 for energies, which are extrapolated from a Gaussian smearing of 0.2 eV. Each energy had a search for lower electronic states. rev-vdW-DF2's also tested for a magnet, and the other methods have spin only where it found one. Free molecules and solids were relaxed in rev-vdW-DF2 too, in cells and meshes of their own, and each method has one cutoff for them and the slab. Atoms count as bonded within 1.22 times the sum of their covalent radii plus 0.1 Å, and hollows of different stacking aren't told apart. Wavenumbers are with the slab held still, so by the reduced mass the stretch of a bond to one of its atoms is too low, by up to about half where that atom is much the lighter.", "search": "The learned potential PET-MAD relaxed 112 starts, which were made by docking it at random sites. It then tried 96 changes to the lowest. Another learned potential relaxed 144 more starts. DFT relaxed 2 of the proposed structures.", "known_errors": ["Against 9 binding energies of H, O and small molecules on Ru, Rh and Ir, derived from measurements, the mean absolute error was 0.33 eV (29% of the mean size) in rev-vdW-DF2, 0.49 (43%) in r²SCAN+rVV10, 0.33 (29%) in optB88-vdW and 0.29 (25%) in RPBE. In rev-vdW-DF2, all of them were too strong. RPBE's error is mostly that of NH₃ and two alkanes, which it binds too weakly or not at all. In rev-vdW-DF2, 7 differences between them of over 0.2 eV (0.61 on average) were 25% off, and 100% had the right sign. So rev-vdW-DF2 missed our pass mark (0.2 eV and 25%, with differences under 50% off and 85% right in sign). Trends between faces are barely tested. No measured case had a halogen, a precursor or a large ligand, or was on Mo or a compound.", "In all 26 whole reactions that were checked against tabulated enthalpies (of metal halides, carbonyls and RuO₄), all four methods put the way from the gaseous precursor to the film too far uphill, by a mean 1.6 to 1.9 eV a molecule (47% to 57% of the mean size). Their spread doesn't show this error, and how it's shared among the steps is unknown.", "A random 75 early fragments were searched again, about three times as hard and from another seed. In rev-vdW-DF2 that found a state over 0.1 eV lower (3% of a mean formation energy) in 6 of them, by at most 0.8 eV. The larger ones among them had had about 50 to 65 starts on PET-MAD, where later ones have 112."], "first_starts_that_became_something_else_on_PET-MAD": {"Ti(cyclo[CCHCHCHCHCH])* + H*": 3, "TiH(cyclo[CCHCHCHCHCH])*": 2}, "formation_energy_eV": {"reaction": "Ti(solid) + 6 CH4(g) → Ti(C6H6)* + 9 H2(g)", "rev-vdW-DF2": 4.16, "r²SCAN+rVV10": 4.91, "optB88-vdW": 4.1, "RPBE": 5.8, "range": "1.70 eV, 36% of their mean size (0.81 eV without RPBE)", "signs": "agree"}, "in_rev-vdW-DF2": {"bonded": "Ti to 4 Si and 1 Ti", "bonds_to_the_slab_Å": {"Ti1–Si(s)": [2.6, 2.63, 2.74, 2.82], "Ti1–Ti(s)": [2.78]}, "own_bonds_Å": {"Ti1–C2": 2.4, "Ti1–C4": 2.41, "C2–C4": 1.41, "Ti1–C6": 2.4, "C4–C6": 1.42, "Ti1–C8": 2.39, "C6–C8": 1.41, "Ti1–C10": 2.41, "C8–C10": 1.41, "Ti1–C12": 2.4, "C2–C12": 1.41, "C10–C12": 1.42}, "bader_charge_e": 0.88, "bader_charges_e": {"Ti1": 1.17, "C2": -0.1, "C4": -0.1, "C6": -0.11, "C8": -0.11, "C10": -0.11, "C12": -0.11}, "work_function_eV": {"clean": 4.68, "with_it": 3.89}, "d_band_centre_of_the_bonded_atoms_when_clean_eV": 1.04, "largest_move_of_a_slab_atom_Å": 0.17, "wavenumbers_cm-1": "42 54 70 135 150 169 313 314 316 392 407 584 586 636 735 825 837 887 897 934 961 999 1000 1006 1132 1132 1140 1322 1362 1432 1434 1481 1483 3094 3101 3103 3110 3113 3119", "structure_Å": "Ti1 0.00 0.00 0.85; C2 0.91 1.18 2.73; H3 1.54 2.07 2.68; C4 -0.50 1.32 2.81; H5 -0.94 2.31 2.82; C6 -1.32 0.17 2.84; H7 -2.41 0.27 2.88; C8 -0.74 -1.12 2.84; H9 -1.37 -2.01 2.86; C10 0.67 -1.25 2.80; H11 1.12 -2.24 2.84; C12 1.49 -0.11 2.73; H13 2.57 -0.21 2.66; Ti(s) -0.12 0.01 -1.92; Si(s) -1.15 -2.17 -0.54; Si(s) 1.64 1.56 -0.48; Si(s) 1.17 -2.32 -0.01; Si(s) -1.94 1.50 -0.01"}, "run_times": ["a search for a fragment's poses with the learned potential PET-MAD (85 atoms): 719 s on 16 vCPUs (AMD EPYC).", "relaxations with a learned potential, and not DFT (85 atoms): 27 s on one shared H100.", "rev-vdW-DF2 relaxation of a slab, 3 runs (72 to 85 atoms): 25 to 348 s each on 16 vCPUs (AMD EPYC).", "rev-vdW-DF2 single point on a slab, with a search for lower electronic states, 3 runs (72 to 85 atoms): 15 to 308 s each on 16 vCPUs (AMD EPYC).", "r²SCAN+rVV10 single point on a slab, with a search for lower electronic states, 2 runs (72 to 85 atoms): 68 to 145 s each on 16 vCPUs (AMD EPYC).", "optB88-vdW single point on a slab, with a search for lower electronic states, 2 runs (72 to 85 atoms): 23 to 52 s each on 16 vCPUs (AMD EPYC).", "RPBE single point on a slab, with a search for lower electronic states, 2 runs (72 to 85 atoms): 31 to 34 s each on 16 vCPUs (AMD EPYC).", "rev-vdW-DF2 force constants of an adsorbate by finite differences in the DFT code, 3 runs (85 atoms): 213 to 272 s each on 16 vCPUs (AMD EPYC)."]}